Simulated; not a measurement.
{"formula": "LiSm2FeO6", "space_group": "R-3", "property": "refractive index and optical absorption", "method": {"name": "r²SCAN+U by independent particles, moved to HSE06's gap, without excitons, local fields, phonons or spin–orbit coupling", "program": "our DFT code", "known_error": "We have no test on magnets or with 4f electrons held in the core, and in our tests on 54 other crystals with direct gaps over 1.2 eV, it missed the refractive index measured below the gap by 3% on average."}, "notes": ["In a magnet one shift for all transitions is crude, and those within an ion's own shell, which colour many such crystals, are missing. The 4f electrons of Sm are held in the core, so every transition from or to them is missing, and the real crystal can absorb light below these onsets.", "The onsets share the error of HSE06's gap. In our tests on 44 magnetic insulators of 3d metals, HSE06 missed the measured gap, mostly an edge of absorption, by 0.7 eV on average, and was usually too wide.", "The remaining notes are on the crystal's structure and ground state.", "Sm is calculated as trivalent, with its 4f electrons held in the core, so their moment and levels are left out. Its PAW file is pslibrary's, regenerated with an added f projector that was set by agreement with VASP.", "Sm's empty 4f level may really lie below the conduction band, and narrow the gap.", "In our tests on oxides, the gap in r²SCAN with a U missed measured ones by 0.5 eV on average, and was about as often too wide as too narrow.", "r²SCAN+U can choose the wrong magnetic order, or give one to a crystal that really has none."], "caution": "Some of these results are doubtful; see the notes after them.", "structure": {"cell": {"a": 5.408, "c": 12.647}, "sites": [["Li", "3a", 0, 0, 0], ["Sm", "6c", 0, 0, 0.2503], ["Fe", "3b", 0, 0, 0.5], ["O", "18f", 0.0192, 0.439, 0.2489]], "relaxed_in": "r²SCAN+U (U = 2.5 eV on Fe)", "starting_structure": "a guess, made by putting other elements into another crystal's structure, and relaxing or resizing it with learned potentials"}, "values": {"refractive_index_at_long_wavelengths": 2.5, "electronic_permittivity": 6.23, "refractive_index_at_589_nm": 2.74, "birefringence_at_long_wavelengths": 0.027, "birefringence_at_589_nm": 0.018, "abbe_number": null, "onset_of_direct_absorption_at_1_per_μm_eV": 2.8, "onset_above_band_gap_eV": 0.15, "onset_of_direct_absorption_at_10_per_μm_eV": 2.99, "direct_absorption_at_589_nm_per_μm": 0, "efficiency_of_an_ideal_solar_cell_0.5_μm_thick_by_direct_absorption_percent": 7.1}, "ground_state": {"method": "r²SCAN+U", "program": "our DFT code", "energy_above_hull_meV_per_atom": 8, "magnetic_order_without_4f_moments": "antiferromagnetic"}, "notes_on_the_results": {"notes": ["Every transition is moved up by 0.87 eV, which makes the least direct gap 2.70 eV, as in HSE06. The band gap in HSE06 is 2.65 eV, and without phonons nothing is absorbed between the two.", "The transition across r²SCAN+U's least direct gap is weak: its Kane energy 2|p|²/m is 0.10 eV, as a mean over polarisations (0.14 across c and 0.00 along c). The first transition at that point whose mean Kane energy is 1 eV or more lies 2.36 eV higher.", "Some polarisation reaches 1 per μm at 2.73 eV, and at 2.93 eV all of them do, a spread of 0.20 eV. By axis, it is first reached at 2.77 eV across c and 2.84 eV along c.", "Up to 10 eV, the mean ε₂, smoothed by 0.1 eV, has peaks of 9.5 at 3.4 eV and 5.2 at 5.0 eV.", "The mean index rises by 0.2931 from 656 to 486 nm, for an Abbe number of 5.9, which doesn't count, since the crystal absorbs at or near those wavelengths.", "Sunlight (AM1.5G) offers 4.6 mA/cm² above the band gap of 2.65 eV, of which a film 500 nm thick on a mirror, with no reflection at its front, absorbs 3.3 by direct transitions. With only the radiative loss of a perfect absorber with that gap, a film's efficiency would be 7.1%.", "The order of its spins splits polarisations that the given structure makes alike, so the spread of the onsets is unsure, and the birefringence may owe something to that order."]}, "run_times": {"this_property": ["Our DFT code, HSE06 single point with band energies (20 atoms, 32 k-points, bands at 1 k-point, spin-polarised): 4.0 min on 16 vCPUs (Intel Xeon).", "Our DFT code, r²SCAN+U single point with independent-particle optics (20 atoms, 216 k-points, 158 bands, k·p interpolation between the k-points, spin-polarised): 3.4 min on 16 vCPUs (Intel Xeon).", "Our DFT code, r²SCAN+U single point with independent-particle optics (20 atoms, 216 k-points, 1 k-point for the optics, 57 empty bands, spin-polarised): 2.1 min on 16 vCPUs (Intel Xeon).", "Together these used 2.5 vCPU-hours."]}}